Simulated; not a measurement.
{"material": "amorphous SiO₂/largely crystalline HfO₂ with an oxide layer of 75% V and 25% Zr", "family": "dipole layers between amorphous silica and largely crystalline hafnia", "design": {"dopant": "Zr", "codopant": "V", "share": 75}, "added_cations_1e14_per_cm2": {"V": 5.44, "Zr": 1.81}, "method": "Learned potentials made this structure. NEP89 quenched the two films, and PET-MAD relaxed them, and then, with every mass set to 25 u, melted the middle of the stack at 5000 K, held it at 3200 K for 4.5 ps, cooled it to 1400 K in 9 ps and then to 100 K, and relaxed it. r²SCAN at 500 eV (PAW, Γ point, dipole correction) then relaxed it for up to 12 steps, towards 0.12 eV/Å. Atoms tagged 0 stayed where the potentials put them, and those tagged 2 moved as one body. The undoped stacks' and crystalline oxides' values were calculated beforehand in the DFT code, with the same PAW files. A threshold shift is the vacuum step of a blank, which is the same stack with a layer of HfO₂, less this stack's.", "check_against_measurements": "This method missed its check: for six elements, differences between mean shifts were 0.32 V off, where 0.25 was allowed and predicting no change gives 0.44. That supports a large change's direction, and not its size. The other quantities are unchecked. No measured shift was compared for V. No measured shift was compared for Zr.", "limits": "There is no silicon channel, gate metal or fixed charge, and the layer was put at the interface by hand. The potentials have no explicit long-range electrostatics. PET-MAD's energies favour large dipoles more than r²SCAN's do, so it probably exaggerates differences between layers. The slab's free faces can set its gap. The melt's height is fixed by an assumed volume for each oxide, which the added thickness mostly repeats.", "note": "This is one small glass. Its step scatters from glass to glass by 0.6 to 1.2 V, depending on the layer, so only the mean of many is a prediction. A state's shares are as the DFT code divides it among the atoms, and another division would give other shares.", "zero_of_the_shifts": "The blank only adds HfO₂ to HfO₂, which should shift nothing, yet its vacuum step lies 0.26 ± 0.05 V from that of the stack with no layer, for an unknown cause. So the zero of these shifts is unsure by about that much, and those from the blank were mostly more negative than the measured ones. This layer's mean shift is negative from the blank and positive from the stack with no layer, so the calculation doesn't show which way it moves a threshold.", "threshold_shift_of_all_cells_V": {"mean": -0.141, "standard_error": 0.065, "cells": 125, "mean_from_the_stack_with_no_layer": 0.126}, "r2SCAN": {"vacuum_step_hafnia_less_silica_eV": -1.095, "slab_gap_eV": 2.102, "highest_filled_state_shares": {"O": 0.94, "Si": 0.0, "Hf": 0.05, "V": 0.01, "Zr": 0.0}, "lowest_empty_state_shares": {"O": 0.28, "Si": 0.01, "Hf": 0.0, "V": 0.7, "Zr": 0.0}, "threshold_shift_V": -0.425, "largest_force_left_eV_per_angstrom": 0.098, "dopants": {"V": {"effective_coordination_number": 3.7, "oxygen_bond_angstrom": 1.711, "share_of_its_oxygens_on_Si": 0.19, "share_of_its_oxygens_on_Hf": 0.57}, "Zr": {"effective_coordination_number": 5.19, "oxygen_bond_angstrom": 2.071, "share_of_its_oxygens_on_Si": 0.18, "share_of_its_oxygens_on_Hf": 0.82}}, "Si_O_Si_bridges": 45, "oxygens_on_one_Si": 6, "O_O_bonds": 0}, "structure_from_the_learned_potentials": {"cell_angstrom": [10.5, 10.5, 30.0], "elements": "O Si O Si O O O Si O O Si Si O O Si Si O Si O Si O O O O O O Si O O Si Si O Si O O O O O O O O O Si O Si Si Si Si O O O O O O O O Si Si O O O O Si Si O O Si O O O O Si O O Hf O Hf O O O O O O O Hf Hf O Hf O O O O O O O O O O O Hf O Hf O O O Hf Hf O Hf O Hf O O O O Hf O O O O O Hf Hf Hf O Hf O Hf O O O O O Hf Hf O Hf Hf Hf O Hf O Hf O O O O O V O O O Zr O O O Zr V O O O O V V V V O O O O O", "tags": "100110101110011100010110001110011100100000011001011110001000101100111110121121111111111222122111222222212111222122212121222111112221211222211122111111111111111111111111111", "positions_angstrom": [[5.609, 1.293, 12.114], [8.084, 5.656, 6.648], [2.458, 1.23, 7.844], [1.809, 0.972, 12.052], [4.016, 6.182, 9.998], [4.621, 7.228, 5.553], [2.463, 3.209, 9.868], [8.967, 0.831, 7.232], [3.666, 7.634, 12.14], [5.842, 8.221, 10.599], [2.938, 3.597, 11.368], [7.81, 8.662, 6.849], [7.625, 8.585, 8.482], [8.82, 6.243, 11.012], [2.994, 6.496, 11.244], [6.608, 9.219, 9.604], [8.011, 5.58, 8.276], [2.859, 3.557, 5.815], [8.404, 7.239, 6.321], [9.272, 5.692, 12.504], [5.014, 1.647, 7.29], [8.204, 5.84, 13.683], [0.664, 0.637, 13.183], [6.356, 9.006, 6.217], [0.539, 3.223, 8.012], [4.599, 8.04, 8.016], [5.814, 2.619, 11.224], [9.201, 4.014, 9.807], [5.922, 6.68, 12.699], [5.016, 5.669, 5.967], [3.93, 6.607, 8.442], [7.357, 10.28, 10.576], [1.21, 7.397, 9.222], [2.581, 5.077, 11.898], [9.648, 1.973, 6.283], [4.716, 5.544, 7.545], [1.3, 0.723, 10.514], [10.43, 6.488, 9.0], [6.643, 5.344, 5.883], [5.637, 10.237, 8.806], [2.336, 6.854, 8.2], [2.965, 3.714, 7.426], [6.07, 1.26, 8.437], [7.179, 3.424, 11.555], [5.25, 7.996, 12.113], [10.417, 3.417, 6.494], [4.815, 8.59, 6.487], [8.642, 0.17, 11.409], [9.85, 0.458, 8.526], [9.808, 9.704, 10.878], [1.738, 4.515, 17.671], [2.181, 2.526, 12.303], [1.628, 7.159, 10.747], [3.967, 4.629, 5.22], [7.546, 1.38, 7.79], [0.984, 8.976, 9.092], [4.647, 0.316, 12.988], [3.644, 0.997, 6.702], [3.87, 9.921, 6.272], [9.304, 4.615, 6.263], [4.547, 3.562, 11.5], [1.226, 3.705, 5.511], [9.12, 5.626, 9.497], [8.765, 3.288, 11.19], [8.76, 9.914, 6.444], [3.258, 1.998, 5.455], [0.26, 10.264, 9.686], [5.374, 9.37, 12.972], [5.894, 2.267, 9.66], [9.591, 4.092, 12.326], [4.808, 9.026, 17.263], [2.073, 2.758, 8.378], [6.445, 3.606, 14.467], [3.235, 9.084, 22.958], [8.552, 3.619, 19.145], [6.108, 7.48, 18.882], [1.482, 7.969, 23.244], [1.492, 7.688, 21.225], [3.303, 2.806, 19.248], [0.344, 7.486, 18.917], [0.423, 10.004, 19.859], [8.48, 7.281, 21.013], [5.054, 2.529, 21.124], [10.192, 2.298, 19.0], [7.16, 2.462, 15.874], [3.188, 6.536, 20.69], [9.059, 5.728, 18.143], [10.233, 0.056, 24.347], [8.482, 4.154, 24.773], [4.981, 4.153, 24.78], [5.332, 2.465, 16.808], [8.484, 1.348, 24.722], [1.485, 9.408, 24.771], [4.931, 7.863, 21.11], [4.803, 5.289, 20.616], [7.054, 4.873, 19.665], [10.232, 9.084, 22.957], [8.481, 9.406, 24.773], [4.982, 6.597, 24.723], [3.234, 5.304, 24.349], [10.23, 1.307, 22.762], [3.235, 0.053, 24.349], [1.48, 6.598, 24.716], [8.474, 2.598, 21.08], [1.479, 1.349, 24.719], [10.055, 1.029, 20.618], [10.359, 6.549, 20.574], [6.89, 8.269, 15.37], [6.733, 0.054, 24.349], [3.235, 3.834, 22.958], [8.481, 2.718, 23.247], [6.811, 2.414, 19.023], [6.729, 3.835, 22.959], [3.234, 1.307, 22.767], [4.983, 9.405, 24.776], [3.135, 5.185, 16.452], [6.727, 6.558, 22.767], [7.202, 0.465, 15.949], [6.73, 9.086, 22.957], [1.488, 2.167, 21.037], [10.232, 6.556, 22.762], [8.481, 7.969, 23.247], [6.731, 5.303, 24.351], [3.39, 1.302, 20.599], [8.009, 9.026, 17.607], [4.596, 9.009, 19.21], [5.228, 0.125, 20.253], [5.781, 7.391, 16.86], [1.485, 4.156, 24.773], [3.234, 6.557, 22.765], [4.986, 1.348, 24.725], [10.281, 4.738, 15.48], [8.484, 6.595, 24.717], [1.323, 3.62, 19.356], [6.592, 6.574, 20.593], [10.234, 3.832, 22.958], [4.983, 7.967, 23.248], [1.484, 2.718, 23.245], [10.234, 5.304, 24.346], [4.74, 6.334, 15.477], [6.837, 1.227, 20.67], [9.638, 9.888, 15.337], [4.982, 2.717, 23.249], [6.731, 1.309, 22.765], [0.11, 6.41, 13.155], [3.168, 0.135, 12.313], [9.044, 1.974, 14.732], [3.364, 3.643, 15.269], [8.854, 5.445, 16.58], [8.358, 3.597, 17.012], [4.482, 0.977, 14.452], [1.826, 5.152, 20.533], [6.321, 5.581, 14.271], [8.342, 0.02, 20.578], [1.367, 9.369, 17.401], [2.813, 1.393, 16.647], [5.174, 3.825, 19.238], [3.947, 2.06, 15.781], [10.029, 4.619, 20.095], [9.631, 7.052, 15.878], [4.603, 5.17, 17.834], [8.44, 10.47, 13.007], [7.964, 9.428, 16.07], [9.668, 0.572, 14.122], [0.299, 6.246, 14.917], [1.415, 8.897, 18.896], [3.053, 7.667, 19.028], [9.099, 1.711, 11.155], [2.899, 10.144, 19.597], [1.878, 6.501, 15.44], [7.212, 5.849, 16.245]]}, "structure_after_r2SCAN": {"cell_angstrom": [10.5, 10.5, 30.0], "elements": "O Si O Si O O O Si O O Si Si O O Si Si O Si O Si O O O O O O Si O O Si Si O Si O O O O O O O O O Si O Si Si Si Si O O O O O O O O Si Si O O O O Si Si O O Si O O O O Si O O Hf O Hf O O O O O O O Hf Hf O Hf O O O O O O O O O O O Hf O Hf O O O Hf Hf O Hf O Hf O O O O Hf O O O O O Hf Hf Hf O Hf O Hf O O O O O Hf Hf O Hf Hf Hf O Hf O Hf O O O O O V O O O Zr O O O Zr V O O O O V V V V O O O O O", "tags": "100110101110011100010110001110011100100000011001011110001000101100111110121121111111111222122111222222212111222122212121222111112221211222211122111111111111111111111111111", "positions_angstrom": [[5.796, 1.337, 12.236], [8.084, 5.656, 6.648], [2.458, 1.23, 7.844], [1.935, 0.934, 11.97], [4.037, 6.165, 9.987], [4.621, 7.228, 5.553], [2.462, 3.208, 9.863], [8.967, 0.831, 7.232], [3.748, 7.576, 12.151], [5.908, 8.152, 10.604], [2.937, 3.572, 11.366], [7.81, 8.662, 6.849], [7.625, 8.585, 8.482], [8.942, 6.254, 11.041], [3.029, 6.479, 11.242], [6.61, 9.21, 9.612], [8.011, 5.58, 8.276], [2.859, 3.557, 5.815], [8.404, 7.239, 6.321], [9.465, 5.717, 12.523], [5.014, 1.647, 7.29], [8.475, 6.103, 13.703], [0.861, 0.407, 13.092], [6.356, 9.006, 6.217], [0.539, 3.223, 8.012], [4.599, 8.04, 8.016], [5.853, 2.617, 11.251], [9.219, 4.028, 9.822], [5.991, 6.658, 12.835], [5.016, 5.669, 5.967], [3.93, 6.607, 8.442], [7.358, 10.261, 10.6], [1.213, 7.398, 9.226], [2.605, 5.058, 11.879], [9.648, 1.973, 6.283], [4.716, 5.544, 7.545], [1.348, 0.716, 10.461], [10.43, 6.488, 9.0], [6.643, 5.344, 5.883], [5.637, 10.237, 8.806], [2.336, 6.854, 8.2], [2.965, 3.714, 7.426], [6.07, 1.26, 8.437], [7.176, 3.498, 11.531], [5.334, 7.935, 12.136], [10.417, 3.417, 6.494], [4.815, 8.59, 6.487], [8.654, 0.188, 11.404], [9.85, 0.458, 8.526], [9.821, 9.732, 10.862], [2.195, 4.478, 17.91], [2.151, 2.505, 12.288], [1.678, 7.171, 10.74], [3.967, 4.629, 5.22], [7.546, 1.38, 7.79], [0.984, 8.976, 9.092], [4.773, 0.298, 12.969], [3.644, 0.997, 6.702], [3.87, 9.921, 6.272], [9.304, 4.615, 6.263], [4.533, 3.478, 11.515], [1.226, 3.705, 5.511], [9.13, 5.634, 9.507], [8.759, 3.321, 11.208], [8.76, 9.914, 6.444], [3.258, 1.998, 5.455], [0.272, 10.27, 9.67], [5.472, 9.344, 12.928], [5.903, 2.224, 9.694], [9.584, 4.084, 12.369], [5.314, 9.089, 17.556], [2.073, 2.758, 8.378], [6.978, 3.814, 14.654], [3.713, 9.068, 23.268], [9.016, 3.609, 19.361], [6.553, 7.452, 19.157], [1.96, 7.954, 23.553], [1.973, 7.689, 21.522], [3.771, 2.767, 19.57], [0.774, 7.466, 19.233], [0.884, 10.02, 20.158], [8.959, 7.276, 21.317], [5.516, 2.508, 21.453], [10.661, 2.308, 19.275], [7.693, 2.448, 15.827], [3.659, 6.549, 21.006], [9.694, 5.524, 18.242], [10.711, 0.041, 24.656], [8.96, 4.138, 25.082], [5.459, 4.138, 25.09], [5.941, 2.098, 16.704], [8.962, 1.333, 25.031], [1.963, 9.392, 25.08], [5.406, 7.882, 21.4], [5.305, 5.32, 20.955], [7.575, 4.914, 19.942], [10.71, 9.068, 23.267], [8.959, 9.39, 25.082], [5.46, 6.581, 25.032], [3.712, 5.288, 24.658], [10.708, 1.291, 23.072], [3.713, 0.038, 24.659], [1.958, 6.582, 25.025], [8.942, 2.6, 21.363], [1.957, 1.334, 25.029], [10.523, 1.057, 20.916], [10.834, 6.522, 20.894], [7.144, 8.144, 15.183], [7.211, 0.039, 24.658], [3.713, 3.818, 23.267], [8.959, 2.703, 23.556], [7.25, 2.435, 19.327], [7.207, 3.819, 23.269], [3.712, 1.292, 23.076], [5.461, 9.389, 25.086], [3.634, 5.072, 16.695], [7.205, 6.542, 23.076], [7.644, 0.338, 15.734], [7.208, 9.07, 23.266], [1.949, 2.162, 21.338], [10.71, 6.541, 23.072], [8.959, 7.954, 23.556], [7.209, 5.287, 24.66], [3.847, 1.285, 20.913], [8.186, 8.76, 17.402], [5.049, 9.016, 19.508], [5.707, 0.139, 20.505], [6.367, 7.531, 17.144], [1.963, 4.14, 25.082], [3.712, 6.542, 23.075], [5.464, 1.332, 25.034], [10.539, 4.492, 15.458], [8.962, 6.58, 25.026], [1.802, 3.619, 19.623], [7.08, 6.587, 20.889], [10.712, 3.816, 23.267], [5.461, 7.951, 23.557], [1.962, 2.703, 23.555], [10.712, 5.288, 24.655], [5.194, 6.361, 15.9], [7.313, 1.229, 20.975], [9.962, 9.603, 15.187], [5.46, 2.701, 23.559], [7.209, 1.293, 23.074], [0.416, 6.221, 13.144], [3.365, 0.205, 12.131], [9.536, 1.852, 14.758], [3.898, 3.523, 15.542], [9.322, 5.315, 16.694], [8.71, 3.497, 17.179], [4.504, 0.821, 14.464], [2.314, 5.158, 20.785], [6.678, 5.801, 14.48], [8.815, 0.032, 20.848], [1.855, 9.344, 17.738], [3.371, 1.297, 16.978], [5.657, 3.822, 19.644], [4.393, 1.874, 15.924], [10.485, 4.619, 20.363], [10.189, 6.844, 15.939], [5.047, 4.873, 18.108], [8.572, 10.48, 13.016], [8.253, 9.27, 15.84], [9.918, 0.398, 14.07], [0.706, 5.958, 14.891], [1.861, 8.872, 19.236], [3.525, 7.645, 19.324], [9.068, 1.736, 11.154], [3.361, 10.102, 19.954], [2.306, 6.081, 15.374], [7.738, 5.921, 16.453]]}, "run_times": ["melt and quench of 2 cells with the learned potential PET-MAD, 64 runs (171 atoms): 2,370 to 6,006 s each on 4 vCPUs (AMD EPYC, Intel Xeon).", "r²SCAN relaxation, 128 runs (171 atoms): 114 to 1,258 s each on 16 vCPUs (AMD EPYC, Intel Xeon).", "HSE06 single point, 3 runs (171 atoms): 1,173 to 1,382 s each on 16 vCPUs (Intel Xeon)."]}